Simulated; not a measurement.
{"formula": "Li3NbO4", "space_group": "I4/mmm", "property": "point defect", "of": {"defect": "O vacancy", "site": ["O", "4e", 0, 0, 0.2741]}, "method": {"name": "r²SCAN supercell at one k-point, searched from several starting structures in PBEsol, corrected for its size, and set against HSE06's band edges", "program": "VASP 6.6.1, with our DFT code for the band edges and the permittivity, and pydefect 0.10.1 for the correction", "known_error": "Seven anion vacancies' levels were 0.6 eV from measured ones on average; formation energies were 0.5 eV off for Schottky and Frenkel pairs, nearly all in halides, and a like calculation of neutral oxygen vacancies was 0.8 eV off."}, "notes": ["The remaining notes are on the crystal's structure and ground state.", "The gap in r²SCAN is typically 20 to 30% too narrow, by our tests."], "caution": "Some of these results are doubtful; see the notes after them.", "structure": {"cell": {"a": 4.106, "c": 8.456}, "sites": [["Li", "2a", 0, 0, 0], ["Li", "4d", 0, 0.5, 0.25], ["Nb", "2b", 0, 0, 0.5], ["O", "4c", 0, 0.5, 0], ["O", "4e", 0, 0, 0.2741]], "relaxed_in": "r²SCAN", "starting_structure": "a calculated one from the Materials Project"}, "values": {"stable_charges": null, "transition_levels": null, "formation_energy_with_fermi_level_at_valence_band_top_eV": null, "formation_energy_with_fermi_level_in_mid_gap_eV": null}, "ground_state": {"method": "r²SCAN", "program": "our DFT code", "energy_above_hull_meV_per_atom": 62, "magnetic_order": "none"}, "notes_on_the_results": {"notes": ["By its imaginary polar vibration the perfect crystal would distort at 0 K, and these numbers are for the undistorted form.", "Charges from +2 to 0 were calculated, in a supercell of 96 atoms whose images lie 9.7 Å apart. There, at one mean-value k-point, away from Γ, VASP relaxed six defect structures with PBEsol, and then, with r²SCAN, the best at each charge that the defect held. A relaxation stops, often at its first step in the second functional, once it is predicted to gain under 4 meV more in the first or 8 meV in the second, and that gain is counted. One that runs out of steps may have up to 50 meV left. The size correction (after Kumagai and Oba) uses a static permittivity taken as over 200. In our DFT code's perturbation theory with r²SCAN a polar vibration is imaginary, at 150i cm⁻¹, so the crystal has no static permittivity of its own, and that vibration is taken as real and very soft. Of two sites it is on the one that is lowest at a charge of +2, by 1.84 eV in PBEsol. Its other charges were started only there, and on another site its levels may differ.", "In our DFT code's perturbation theory with r²SCAN a polar vibration at Γ is imaginary, at 150i cm⁻¹, so the crystal would distort, unless zero-point motion or heat holds it. The numbers below are for its undistorted form, and may include some of that distortion's gain. Any correction for the cell's size uses a stand-in for its permittivity. So they are printed only as calculated, and, whatever is said below, none counts as a value.", "The band edges are HSE06's, by our DFT code, 2.6 eV apart. Aligned by the mean electrostatic potential, HSE06's valence-band top lies 0.79 eV below r²SCAN's, and its conduction-band bottom 0.29 eV above r²SCAN's, whose gap is 1.52 eV with the supercell's settings. Unless it is said below, a deep level stays put while those edges move, so its depth changes by that edge's shift.", "The defect's levels aren't settled, since the perfect crystal itself gains by the distortion that the defect sets off.", "What follows is what came out all the same, and none of it is settled. Started from the distortion around one of the defect's states, the perfect supercell falls by 0.13 eV in PBEsol, and each state's energy may hold a gain of that kind. As the Fermi level rises through the gap, the defect's charge goes from +2 to +1, then 0. (+2/+1) is shallow: no deeper state of its electron was found, and a hydrogen-like model with a calculated band mass of 0.51 free-electron masses binds it by under 0.01 eV. (+1/0) is shallow: no deeper state of its electron was found, and a hydrogen-like model with a calculated band mass of 0.51 free-electron masses binds it by under 0.01 eV.", "At a charge of +2, its nearest Nb (at first 1.91 Å away) moves about 0.3 Å outwards, and its 5 nearest Li (at first 2.06 to 2.32 Å away) move by 0.2 to 0.4 Å outwards.", "Formation energy, not settled: −3.26 eV with the Fermi level in mid-gap (−5.86 eV at the valence-band top and −0.65 eV at the conduction-band bottom), under the conditions of growth that favour the defect most, with a chemical potential, counted from the element at 0 K, of −3.55 eV for O, in equilibrium with solid LiNbO₃ from the Materials Project and solid LiNbO₂ from the Materials Project. Under the conditions that favour it least, it costs 2.45 eV more. Where the energy is below zero, the defect would form until it had moved the Fermi level. These energies put the crystal 27 meV per atom above its competing phases of other formulas, which is within the functional's error, so it is taken as level with them, which narrows the chemical potentials' range or fixes them.", "No run was made at a negative charge, since the search stops where PBEsol shows no level of the defect's own for more electrons, so such a state isn't ruled out.", "The remaining notes are on the crystal's structure and ground state.", "The crystal lies 62 meV per atom above another structure of this formula, a measured one (COD 2009724) in space group I-43m."]}, "run_times": {"this_property": ["Our DFT code, r²SCAN single point (8 atoms, 128 k-points): 5 s on 4 vCPUs (Intel Xeon).", "Our DFT code, HSE06 single point with band energies (8 atoms, 147 k-points, bands at 3 k-points): 16 s on 16 vCPUs (AMD EPYC).", "Our DFT code, r²SCAN single point with band energies (8 atoms, 245 k-points, bands at 4 k-points): 5 s on 4 vCPUs (Intel Xeon).", "Our DFT code, r²SCAN DFPT Γ-point phonons, permittivity and Born charges with their ground state (8 atoms, 200 k-points, further k-points of its own for the field's response): 13 s on 16 vCPUs (AMD EPYC).", "pydefect, finite-size charge corrections, 5 runs: 1 to 2 s each on 4 vCPUs, summing to 8 s.", "Its runs, timed or not, include those on the perfect crystal, and any on an element, but not those behind its hull of competing phases."]}}